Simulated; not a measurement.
{"formula": "GdIrGe", "space_group": "Pnma", "property": "Bader charges", "method": {"name": "r²SCAN, with Bader's analysis of the density", "program": "our DFT code", "known_error": "In our tests on over 100 crystals, our DFT code's and VASP's mean charges of an element differed by 0.01 e in the median, and by about 0.3 e at most, in perchlorates, where our DFT code's match a calculation with all the electrons."}, "notes": ["A Bader charge is not an oxidation state: in a salt it's usually smaller, and in an alloy it also counts how the atoms share the space.", "Our own script averages the atoms' charges, and gives any maximum of the density on a bond between two like atoms of a non-metal or metalloid to those atoms.", "Electrons between the atoms, as in an electride, count as an atom's unless the density has a maximum there.", "The values leave out spin–orbit coupling.", "The remaining notes are on the crystal's structure and ground state.", "r²SCAN can choose the wrong magnetic order in a metal."], "values": {"mean_charges_e": {"Gd": 1.56, "Ir": -1.36, "Ge": -0.2}, "mean_basin_volumes_Å3": {"Gd": 16.6, "Ir": 23.5, "Ge": 17.0}}, "structure": {"cell": {"a": 6.979, "b": 4.344, "c": 7.538}, "sites": [["Gd", "4c", 0.0015, 0.25, 0.1912], ["Ir", "4c", 0.3413, 0.25, 0.9314], ["Ge", "4c", 0.2032, 0.25, 0.607]], "relaxed_in": "r²SCAN", "starting_structure": "a calculated one from the Materials Project"}, "ground_state": {"method": "r²SCAN", "program": "our DFT code", "energy_above_hull_meV_per_atom": 0, "magnetic_order": "antiferromagnetic"}, "run_times": {"this_property": ["Our DFT code, r²SCAN single point with Bader charges (24 atoms, 192 k-points, spin-polarised): 2.1 min on 16 vCPUs (AMD EPYC)."]}}